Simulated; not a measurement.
{"material": "Two layers of GaSe, parallel, under a vertical pressure of 8 GPa", "series": ["Two layers of GaSe, parallel: the vertical pressure changes"], "method": "Plane-wave PAW DFT in VASP, with static nuclei and a dipole correction, for a free-standing stack. It's relaxed in r²SCAN+rVV10 at 480 eV and 12×12 k-points, and again in each of rev-vdW-DF2, optB86b-vdW and LDA, on that method's own lattice. The lattice is the lone layer's. HSE06-D3(BJ) gives single points on the r²SCAN+rVV10 structures, at 350 eV and 9×9 k-points. Levels are generalised Kohn–Sham ones, on the mesh and the lines of symmetry, or for HSE06 on its mesh and at the main method's edges and valleys. Spin–orbit coupling is left out unless it's named, and starts with spin were tried in r²SCAN+rVV10. Each layer's type of structure is assumed, and it may never have been made in that form. The whole upper layer is shifted along the cell's long diagonal, and at each shift only its mean place in the plane is held. Each stacking keeps its symmetry, which in the hollows is threefold. Barriers and stresses are read from a Fourier series through those energies and slopes. The pressure is a constant force on the outermost atoms, whose work the energies include. Real bilayers switch by moving their walls, so the barrier gives no coercive field. The FFT grids are set by hand, so that compared runs share them, and VASP warns wherever one is under its accurate size.", "definitions": "In the eclipsed stacking the facing anions lie over each other, and the hollow ones are a third and two thirds of the cell's long diagonal from it. A stacking's letters are its planes' sites from the bottom, with capitals for the anions and a space between layers. Two layers are parallel if the sites run the same way from the first plane of each to its second. The binding energy is against the layers alone on the same lattice, per area of one interface, and a spacing is between the facing planes of atoms. The potential's step is the electrostatic potential in the vacuum above less that below, and so is positive where the dipole points up. An electron's vacuum level is that much higher below than above. The polarisation is the dipole per area, which is ε₀ times the step. The moved electrons are those that cross the middle of a gap as the layers are put together.", "known_errors": ["Against measurements, r²SCAN+rVV10's mean absolute error, as a share of their mean, is 16% for the steps of BN's and four dichalcogenides' parallel stacks of 2 to 6 layers (chiefly Wang et al., arXiv:2108.07659, and Cao et al., arXiv:2407.20303; 14 values, mostly too low; 18% in changes between like cases, with 13 of 16 the right way; mark met); 2.8% for a BN bilayer's steps up to 1.7 GPa (arXiv:2609.30491; 5 values, mostly too high; 13% in changes between like cases, with 10 of 10 the right way; mark met); 6% for the splittings at K between the layers of WSe₂ (2 values; 36% in changes between like cases, with 1 of 1 the right way; mark met); 7% for bilayers' shear modes (10 values, mostly too low; 29% in changes between like cases, with 4 of 4 the right way; mark met); 6% for their breathing modes (7 values, mostly too low; 48% in changes between like cases, with 5 of 5 the right way; mark met); 51% for a shear wall's width in WS₂ (Weston et al., arXiv:1911.12664, who don't define it; 1 value, too high; mark missed); 0.3% for hexagonal layers' lattice constants, against their bulk crystals' (11 values, mostly too high; 2.2% in changes between like cases, with 53 of 53 the right way; mark met); 1.6% for the distances between layers' middles, against their bulk crystals' (13 values, mostly too high; 3.4% in changes between like cases, with 67 of 67 the right way; mark met). The marks are our own, and were set beforehand.", "Barriers and binding energies weren't checked against measurements. In an early sample of these bilayers, the bridge's energy differs from the RPA's by 6% (40 cases, and 30% at worst) in r²SCAN+rVV10, and by 77% (40 cases, mostly above, and 124% at worst) in HSE06-D3(BJ). Neither the RPA nor HSE06-D3(BJ) has its own spacings, on which that energy depends steeply.", "The LDA has no long-range dispersion. Its binding energies in an early sample of bilayers differ from r²SCAN+rVV10's by 34% (144 cases, mostly below, and 50% at worst).", "In an early sample, Quantum ESPRESSO differs from VASP by 7% (47 cases, mostly below, and at worst −9.9 against +1.9 mV) in the step, and 11% (56 cases, mostly below, and 18% at worst) in the bridge's energy. Each such percentage is the sum of the differences' sizes over the sum of the values'. A later case can differ by more than the sample's worst.", "A Janus layer's own step differs between the codes through Quantum ESPRESSO's potentials, which were made for PBE. In one MoSSe layer its step is 11% under VASP's with PseudoDojo's and 5% over with SG15's, while harder potentials move VASP's by under 2%.", "Band edges and gaps weren't checked against measurements. These methods' gaps, HSE06's included, are usually under a free layer's quasiparticle gap."], "layers_from_the_bottom": [{"layer": "GaSe", "structure": "of GaSe's type", "r²SCAN+rVV10": {"own_lattice_constant_A": 3.751, "strain_percent": 0.0, "size_of_its_own_step_V": 0.0}}], "symmetry": "The two hollow stackings are each other's mirror images, with the same energy and opposite dipoles. So only the first is listed, and the bridge and the eclipsed stacking have no vertical dipole.", "lattice_constant_A": {"r²SCAN+rVV10": 3.751, "rev-vdW-DF2": 3.783, "optB86b-vdW": 3.773, "LDA": 3.706}, "stackings": {"first hollow": {"sites": "AbbA BccB", "spacing_A": {"r²SCAN+rVV10": 2.63, "rev-vdW-DF2": 2.542, "optB86b-vdW": 2.545, "LDA": 2.488}, "potential's_step_mV": {"r²SCAN+rVV10": -58.4, "rev-vdW-DF2": -60.7, "optB86b-vdW": -61.8, "LDA": -73.2, "HSE06-D3(BJ)": -53.3}, "upward_force_left_on_the_upper_layer_eV_per_A_per_cell": {"HSE06-D3(BJ)": -0.181}, "electrons_moved_up_1e12_per_cm2": {"r²SCAN+rVV10": [2.92]}, "rise_of_the_mean_potential_at_the_atoms_between_the_layers_mV": {"r²SCAN+rVV10": -59.4, "rev-vdW-DF2": -62.7, "rev-vdW-DF2 with spin–orbit coupling": -62.7, "optB86b-vdW": -63.6, "LDA": -76.8, "HSE06": -53.2}, "shear_mode_of_rigid_layers_per_cm": {"r²SCAN+rVV10": 30.9, "rev-vdW-DF2": 32.0, "optB86b-vdW": 32.0, "LDA": 33.4}, "breathing_mode_of_rigid_layers_per_cm": {"r²SCAN+rVV10": 56.1, "rev-vdW-DF2": 56.6, "optB86b-vdW": 56.5, "LDA": 58.2}, "gap_eV": {"r²SCAN+rVV10": 1.591, "rev-vdW-DF2": 0.978, "rev-vdW-DF2 with spin–orbit coupling": 0.963, "optB86b-vdW": 1.057, "LDA": 1.182, "HSE06": 1.971}, "valence_and_conduction_edges_against_the_vacuum_above_eV": {"r²SCAN+rVV10": [-5.319, -3.728], "rev-vdW-DF2": [-5.313, -4.335], "rev-vdW-DF2 with spin–orbit coupling": [-5.294, -4.331], "optB86b-vdW": [-5.274, -4.217], "LDA": [-5.237, -4.055], "HSE06": [-5.534, -3.563]}, "their_places": {"r²SCAN+rVV10": ["0.14 of the way from Γ to K, with 49% and 51% on the layers from the bottom", "M, with 54% and 46% on the layers from the bottom"], "rev-vdW-DF2 with spin–orbit coupling": ["0.18 of the way from Γ to K, with 49% and 51% on the layers from the bottom", "Γ, with 46% and 54% on the layers from the bottom"], "HSE06": ["0.14 of the way from Γ to K, with 49% and 51% on the layers from the bottom", "M, with 52% and 48% on the layers from the bottom"]}}, "bridge": {"sites": "midway between the hollows", "energy_over_the_first_hollow_meV_per_cell": {"r²SCAN+rVV10": 79.51, "LDA": 87.35, "HSE06-D3(BJ)": 92.3}, "spacing_A": {"r²SCAN+rVV10": 2.737, "LDA": 2.606}, "upward_force_left_on_the_upper_layer_eV_per_A_per_cell": {"HSE06-D3(BJ)": -0.166}}, "eclipsed": {"sites": "AbbA AbbA", "energy_over_the_first_hollow_meV_per_cell": {"r²SCAN+rVV10": 446.8, "rev-vdW-DF2": 470.51, "optB86b-vdW": 469.01, "LDA": 462.42, "HSE06-D3(BJ)": 500.84}, "spacing_A": {"r²SCAN+rVV10": 3.263, "rev-vdW-DF2": 3.209, "optB86b-vdW": 3.209, "LDA": 3.172}, "upward_force_left_on_the_upper_layer_eV_per_A_per_cell": {"HSE06-D3(BJ)": -0.138}}}, "sliding_between_the_hollows": {"change_in_the_step_from_the_first_to_the_second_mV": {"r²SCAN+rVV10": 116.8, "rev-vdW-DF2": 121.5, "optB86b-vdW": 123.7, "LDA": 146.5, "HSE06-D3(BJ)": 106.7}, "half_the_change_in_polarisation_pC_per_m": {"r²SCAN+rVV10": 0.517, "rev-vdW-DF2": 0.538, "optB86b-vdW": 0.548, "LDA": 0.649, "HSE06-D3(BJ)": 0.472}, "methods_agree_on_that_change's_sign": "yes", "barrier_from_the_lower_hollow_meV_per_cell": {"r²SCAN+rVV10": 79.51, "LDA": 87.35}, "barrier_from_the_lower_hollow_meV_per_A2": {"r²SCAN+rVV10": 6.525, "LDA": 7.342}, "largest_shear_stress_out_of_the_lower_hollow_MPa": {"r²SCAN+rVV10": 1471.0, "rev-vdW-DF2": 1571.0, "optB86b-vdW": 1577.0, "LDA": 1716.0}}, "lone_wall_between_opposite_domains": {"model": "These are worked out from each method's sliding curve and the layer's stiffness, by the continuum Frenkel–Kontorova model of two flat sheets that share the strain, and not from a cell with a wall in it. A shear wall runs along the slip, and a tensile one across it. The width is the slip over its steepest gradient.", "layer's_C11_and_C12_N_per_m": {"r²SCAN+rVV10": [84.3, 20.4], "rev-vdW-DF2": [72.4, 16.2], "optB86b-vdW": [73.6, 16.7], "LDA": [80.8, 19.1]}, "shear_wall's_energy_eV_per_nm": {"r²SCAN+rVV10": 1.611, "rev-vdW-DF2": 1.548, "optB86b-vdW": 1.554, "LDA": 1.653}, "shear_wall's_width_nm": {"r²SCAN+rVV10": 1.89, "rev-vdW-DF2": 1.75, "optB86b-vdW": 1.75, "LDA": 1.73}, "tensile_wall's_energy_eV_per_nm": {"r²SCAN+rVV10": 2.616, "rev-vdW-DF2": 2.485, "optB86b-vdW": 2.5, "LDA": 2.675}, "tensile_wall's_width_nm": {"r²SCAN+rVV10": 3.08, "rev-vdW-DF2": 2.8, "optB86b-vdW": 2.82, "LDA": 2.8}}, "r²SCAN+rVV10_along_the_long_diagonal": {"shift_from_the_eclipsed_stacking_A": [0.0, 1.083, 2.166, 2.707, 3.248], "energy_meV_per_cell": [446.8, 237.51, 0.0, 41.82, 79.51], "spacing_A": [3.263, 2.914, 2.63, 2.682, 2.737], "potential's_step_mV": [0.0, -14.4, -58.4, -40.8, 0.0]}, "r²SCAN+rVV10_structure_in_the_first_hollow": {"cell_A": [[3.2484, -1.8754, 0.0], [3.2484, 1.8754, 0.0], [0.0, 0.0, 27.0]], "fractional_positions": {"Se": "0.0000 0.0000 0.2822; 0.0000 0.0000 0.4514; 0.3333 0.3333 0.5488; 0.3333 0.3333 0.7177", "Ga": "0.3333 0.3333 0.3228; 0.3333 0.3333 0.4103; 0.6667 0.6667 0.5896; 0.6667 0.6667 0.6772"}}, "run_times": ["r²SCAN+rVV10 relaxation in VASP, 3 runs (4 atoms): 151 to 407 s each on 8 vCPUs (AMD EPYC, Intel Xeon).", "r²SCAN+rVV10 relaxation in VASP, 4 runs (4 to 8 atoms): 359 to 930 s each on 16 vCPUs (AMD EPYC).", "r²SCAN+rVV10 relaxation in VASP, 4 runs (8 atoms): 783 to 1,185 s each on 32 vCPUs (AMD EPYC, Intel Xeon).", "r²SCAN+rVV10 single point and bands in VASP (8 atoms): 313 s on 32 vCPUs (Intel Xeon).", "r²SCAN+rVV10 single points in VASP (8 atoms): 1,175 s on 16 vCPUs (AMD EPYC).", "rev-vdW-DF2 relaxation in VASP, 6 runs (4 to 8 atoms): 82 to 826 s each on 8 vCPUs (AMD EPYC, Intel Xeon).", "rev-vdW-DF2 relaxation in VASP, 3 runs (8 atoms): 703 to 1,230 s each on 16 vCPUs (AMD EPYC).", "rev-vdW-DF2 single point and bands in VASP (8 atoms): 146 s on 16 vCPUs (AMD EPYC).", "rev-vdW-DF2 single point and bands with spin–orbit coupling in VASP (8 atoms): 696 s on 32 vCPUs (AMD EPYC).", "rev-vdW-DF2 single points in VASP (8 atoms): 542 s on 8 vCPUs (Intel Xeon).", "optB86b-vdW relaxation in VASP, 6 runs (4 to 8 atoms): 91 to 518 s each on 8 vCPUs (AMD EPYC, Intel Xeon).", "optB86b-vdW relaxation in VASP, 3 runs (8 atoms): 577 to 799 s each on 16 vCPUs (AMD EPYC).", "optB86b-vdW single point and bands in VASP (8 atoms): 179 s on 16 vCPUs (Intel Xeon).", "optB86b-vdW single points in VASP (8 atoms): 419 s on 8 vCPUs (AMD EPYC).", "LDA relaxation in VASP, 6 runs (4 to 8 atoms): 37 to 452 s each on 8 vCPUs (AMD EPYC, Intel Xeon).", "LDA relaxation in VASP, 3 runs (8 atoms): 575 to 1,015 s each on 16 vCPUs (AMD EPYC, Intel Xeon).", "LDA single point and bands in VASP (8 atoms): 177 s on 16 vCPUs (Intel Xeon).", "LDA single points in VASP (8 atoms): 549 s on 8 vCPUs (AMD EPYC).", "HSE06-D3(BJ) single point in VASP, 3 runs (8 atoms): 1,286 to 2,302 s each on 32 vCPUs (AMD EPYC).", "r²SCAN+rVV10 single points with spin in VASP (8 atoms): 992 s on 16 vCPUs (AMD EPYC).", "r²SCAN+rVV10 single points of the layers, together and alone, in VASP (8 atoms): 398 s on 16 vCPUs (AMD EPYC)."]}